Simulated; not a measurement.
{"formula": "SrO", "space_group": "Fm-3m", "property": "the optical frequencies, with the atoms that move in each", "method": {"name": "lattice dynamics at Γ, starting from the crystal as relaxed in r²SCANh", "program": "our DFT code", "run_in": "r²SCANh", "as_run": ["Our DFT code calculated the vibrations at Γ by perturbation theory in r²SCANh, for the relaxed crystal."], "in_general": "The harmonic frequencies at the zone centre of the primitive cell are calculated in the ground state's own method and magnetic order, for a metal or an insulator. They leave out the longitudinal shift, anharmonicity and the rest of the zone, so they can't show that a crystal is stable. Against 15 or more crystals' measurements, r²SCAN's and HSE06's highest frequency was typically 2 or 3% off, more if soft. Our DFT code gives the force constants, or VASP the forces on displaced atoms, from which our own scripts take them. The scripts impose the crystal's symmetry and the acoustic sum rule, and find the modes."}, "notes": ["Our DFT code calculated the vibrations at Γ by perturbation theory in r²SCANh, for the relaxed crystal."], "structure": {"cell": {"a": 5.151}, "sites": [["Sr", "4a", 0, 0, 0], ["O", "4b", 0.5, 0.5, 0.5]], "relaxed_in": "r²SCANh", "starting_structure": "a measured one from the Crystallography Open Database"}, "values": {"lowest_optical_vibration_at_Γ_in_cm⁻¹": 218, "highest_vibration_at_Γ_without_the_longitudinal_shift_in_cm⁻¹": 218}, "notes_on_the_results": {"notes": ["Optical vibrations at Γ in cm⁻¹: 218 (×3). Its kinetic energy is 85% O and 15% Sr. In a polar crystal these are the transverse frequencies.", "Each element's frequency in cm⁻¹, if one of its atoms moved in every primitive cell, all in step, with the other atoms held, as a root mean square over sites and directions: Sr 86 and O 201. That leaves out the forces between an atom and its own copies, the nearest 3.6 Å away, so an atom that moved alone could be far faster. The root mean square of all the frequencies at Γ, with the three acoustic ones as zero, is 154 cm⁻¹."]}, "run_times": {"this_calculation": ["Our DFT code, r²SCANh DFPT Γ-point phonons with their ground state (2 atoms, 7×7×7 k-mesh): 19 s on 16 vCPUs (Intel Xeon)."]}}